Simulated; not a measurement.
{"formula": "C18H6F18N2", "space_group": "P-1", "property": "relaxed structure and formation energy", "method": {"name": "r²SCAN+rVV10", "program": "dft", "known_error": "On molecular and organic crystals with hydrogen in our tests, none with a Hubbard U, it put 14 formation energies 0.1 eV per atom below their measured enthalpies, and made volumes 5% too small, on average. Its competing phases and elements may have used any of our builds. Put on one zero, their energies agreed within 0.13 meV per atom in nine of ten, but about one magnetic run in fifty ended in another state."}, "notes": ["A learned potential took the relaxation's first steps, and DFT finished it. No distortion of lower symmetry was looked for, except any that an order of spins or orbitals brings, so the crystal may be unstable against one.", "The hull is built from a list of measured and predicted phases of these elements, in the same method. Most of those were relaxed by a learned potential and then loosely by DFT, which in a few left the potential's cell as it was.", "The cohesive energy is relative to free atoms, and not to free molecules.", "An organic compound can lie far above the hull and still keep, since its bonds change only over high barriers.", "The groups are judged by their atoms' distances, and leave out bonds to metals.", "A label such as C1 counts that element's sites, in the structure's order.", "The formation energy is relative to graphite, H₂ molecules, N₂ molecules and F₂ molecules.", "Our list of phases has no other structure of this formula, so none was compared.", "In a crystal of molecules, the gap in r²SCAN+rVV10 was typically 35 to 45% narrower than by G₀W₀ in our tests."], "structure": {"cell": {"a": 4.883, "b": 5.146, "c": 18.277, "alpha": 84.16, "beta": 86.94, "gamma": 92.07}, "sites": [["C", "2i", 0.0072, 0.4175, 0.3649], ["C", "2i", 0.0348, 0.748, 0.5703], ["C", "2i", 0.138, 0.1995, 0.7178], ["C", "2i", 0.1698, 0.3787, 0.6472], ["C", "2i", 0.2041, 0.3421, 0.7862], ["C", "2i", 0.197, 0.3055, 0.9291], ["C", "2i", 0.232, 0.161, 0.8588], ["C", "2i", 0.3744, 0.344, 0.5941], ["C", "2i", 0.3953, 0.5168, 0.5297], ["H", "2i", 0.0961, 0.0878, 0.4411], ["H", "2i", 0.1712, 0.3852, 0.3251], ["H", "2i", 0.5153, 0.1874, 0.6011], ["N", "2i", 0.2308, 0.7179, 0.5187], ["F", "2i", -0.0036, 0.4903, 0.2028], ["F", "2i", 0.0402, 0.9646, 0.8645], ["F", "2i", 0.0635, 0.6325, 0.0598], ["F", "2i", 0.1247, 0.9006, 0.2721], ["F", "2i", 0.2672, 0.149, 0.987], ["F", "2i", 0.3066, -0.0038, 0.7163], ["F", "2i", 0.358, 0.5224, 0.9226], ["F", "2i", 0.4436, 0.4813, 0.7707], ["F", "2i", 0.4821, 0.0604, 0.8574]], "relaxed_in": "r²SCAN+rVV10", "before_relaxation": {"source": "a measured one from the Crystallography Open Database", "space_group": "P-1", "cell": {"a": 5.02, "b": 5.271, "c": 18.535, "alpha": 85.07, "beta": 85.6, "gamma": 88.84}, "sites": [["C", "2i", 0.0137, 0.4169, 0.3669], ["C", "2i", 0.0257, 0.7442, 0.5698], ["C", "2i", 0.1379, 0.2065, 0.7129], ["C", "2i", 0.1668, 0.3831, 0.644], ["C", "2i", 0.1936, 0.34, 0.7818], ["C", "2i", 0.1946, 0.2988, 0.9225], ["C", "2i", 0.2245, 0.1603, 0.852], ["C", "2i", 0.3734, 0.3482, 0.592], ["C", "2i", 0.393, 0.5166, 0.5294], ["H", "2i", 0.0954, 0.1168, 0.4376], ["H", "2i", 0.1593, 0.3909, 0.3323], ["H", "2i", 0.4992, 0.2127, 0.5986], ["N", "2i", 0.224, 0.7147, 0.5188], ["F", "2i", 0.0074, 0.4932, 0.2055], ["F", "2i", 0.0377, 0.9793, 0.8576], ["F", "2i", 0.0559, 0.628, 0.0631], ["F", "2i", 0.1143, 0.8862, 0.2774], ["F", "2i", 0.2656, 0.1392, 0.9776], ["F", "2i", 0.3081, 0.004, 0.7093], ["F", "2i", 0.3509, 0.5004, 0.9172], ["F", "2i", 0.4219, 0.4712, 0.7669], ["F", "2i", 0.4663, 0.049, 0.8477]]}}, "values": {"formation_energy_eV_per_atom": -0.934, "energy_above_hull_meV_per_atom": 229, "cohesive_energy_eV_per_atom": 4.99, "band_gap_eV": 3.27, "gap_is_direct": false, "least_direct_gap_eV": 3.45, "density_g_per_cm3": 2.16, "volume_Å3_per_atom": 10.36, "magnetic_order": "none", "covalent_groups_of_non_metals_per_formula_unit": {"C18H6F18N2": 1}, "dimensions_of_bonding": 0, "is_polar": false, "nearest_neighbours_Å": {"C–H": 1.08, "C–F": 1.33, "C–N": 1.33, "C–C": 1.38}, "neighbours": {"C1 and C8": "1 H at 1.08 Å and 2 C at 1.38 to 1.40 Å (C–C–C 118°)", "C2": "1 H at 1.09 Å, 1 N at 1.33 Å and 1 C at 1.39 Å (N–C–C 123°)", "C3, C5 and C7": "2 F at 1.34 to 1.36 Å (108 to 109° apart) and 2 C at 1.51 to 1.56 Å", "C4": "3 C (1 at 1.38, 1 at 1.39 and 1 at 1.51 Å)", "C6": "3 F at 1.33 Å and 1 C at 1.55 Å", "C9": "1 N at 1.34 Å and 2 C at 1.40 and 1.48 Å", "H1, H2 and H3": "1 C at 1.08 to 1.09 Å", "N": "2 C at 1.33 and 1.34 Å (118° apart)", "F1, F2, F3, F4, F5, F6, F7, F8 and F9": "1 C at 1.33 to 1.36 Å"}, "lowest_mixture_of_other_formulas": [{"formula": "CF4", "space_group": "C2/c", "share_of_atoms": 0.414, "formation_energy_eV_per_atom": -2.036, "structure_is_from": "the Materials Project"}, {"formula": "C", "share_of_atoms": 0.326}, {"formula": "NH4(HF)3F", "space_group": "R3c", "share_of_atoms": 0.234, "formation_energy_eV_per_atom": -1.365, "structure_is_from": "the Materials Project"}, {"formula": "N2", "space_group": "P4_2/mnm", "share_of_atoms": 0.026, "formation_energy_eV_per_atom": -0.047, "structure_is_from": "the Materials Project"}], "energy_above_that_mixture_meV_per_atom": 229}, "measured": ["Measured at 100 K: a = 5.020 Å, b = 5.271 Å, c = 18.535 Å, α = 85.07°, β = 85.60° and γ = 88.84° (Sun et al., Crystal Growth & Design, 2012; COD 4506958). The relaxed volume is 6.4% smaller. In the measured cell, the relaxed fractional coordinates put every atom within 0.22 Å of its measured place.", "Measured: volume 11.07 Å³/atom (100 K, diffraction)."], "notes_on_the_results": {"notes": ["Its volume ends 6% smaller than in the measured structure from which it began. The calculation leaves out thermal and zero-point expansion.", "The strongest bonds, judged by their lengths, form separate C₁₈H₆N₂F₁₈ groups, and the shortest contact between those is H–H at 2.38 Å. Between atoms other than H it is F–F at 2.76 Å.", "No moments survive from a start with parallel spins.", "The band gap is indirect, from the zone-boundary point k = (0.5, −0.5, 0) to the zone-boundary point k = (0, 0.5, 0). The least direct gap lies at the zone-boundary point k = (−0.5, 0.5, 0.5). Here k is in the reciprocal axes of the conventional cell."]}, "run_times": {"relaxation_and_ground_state": ["The learned potential PET-MAD, first guess at the structure, which DFT may not use (44 atoms): 34 s on 4 vCPUs (AMD EPYC).", "r²SCAN+rVV10 single point (44 atoms, 24 k-points, spin-polarised): 17 s on 16 vCPUs (AMD EPYC).", "r²SCAN+rVV10 relaxation, 3 runs (44 atoms): from 11 s (24 k-points, 2 steps) to 28 s (24 k-points, 14 steps) on 16 vCPUs (AMD EPYC), summing to 61 s.", "r²SCAN+rVV10 single point with band energies, 2 runs (44 atoms, 24 k-points): 13 s (bands at 28 k-points) and 18 s (bands at 69 k-points) on 16 vCPUs (AMD EPYC).", "Together these used 31 vCPU-minutes."]}}